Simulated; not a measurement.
{"formula": "Sr2AgZn", "space_group": "Amm2", "property": "Bader charges", "method": {"name": "r²SCAN, with Bader's analysis of the density", "program": "our DFT code", "known_error": "In our tests on over 100 crystals, our DFT code's and VASP's mean charges of an element differed by 0.01 e in the median, and by about 0.3 e at most, in perchlorates, where our DFT code's match a calculation with all the electrons."}, "notes": ["A Bader charge is not an oxidation state: in a salt it's usually smaller, and in an alloy it also counts how the atoms share the space.", "Our own script averages the atoms' charges, and gives any maximum of the density on a bond between two like atoms of a non-metal or metalloid to those atoms.", "Electrons between the atoms, as in an electride, count as an atom's unless the density has a maximum there."], "structure": {"cell": {"a": 4.633, "b": 4.573, "c": 11.939}, "sites": [["Sr", "2a", 0, 0, 0], ["Sr", "2b", 0.5, 0, 0.2839], ["Ag", "2a", 0, 0, 0.7014], ["Zn", "2b", 0.5, 0, 0.5807]], "relaxed_in": "r²SCAN", "starting_structure": "a calculated one from the Open Quantum Materials Database"}, "values": {"mean_charges_e": {"Sr": 1.25, "Ag": -1.4, "Zn": -1.09}, "mean_basin_volumes_Å3": {"Sr": 24.3, "Ag": 40.7, "Zn": 37.0}}, "ground_state": {"method": "r²SCAN", "program": "our DFT code", "energy_above_hull_meV_per_atom": 3, "magnetic_order": "none"}, "run_times": {"this_property": ["Our DFT code, r²SCAN single point with Bader charges (4 atoms, 1,600 k-points): 50 s on 4 vCPUs (AMD EPYC)."]}}